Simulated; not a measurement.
{"formula": "K3TlMn2Br8", "space_group": "P-3m1", "property": "effective masses", "method": {"name": "r²SCAN+U+rVV10 without spin–orbit coupling or phonons, as the bare bands' conductivity masses, averaged over each edge's carriers at 300 K", "program": "The DFT code and BoltzTraP2 26.3.1"}, "notes": ["A carrier's mass is the harmonic mean over directions.", "The distance to the next band is the least at one k-point, among the states within 0.1 eV of the edge.", "Spin–orbit coupling on its heavy atoms can change the masses markedly.", "The moments are held in their order, which a real crystal may have lost at 300 K. Another order, even of nearly the same energy, can halve or double a heavy mass.", "These masses can depend strongly on the U, and with the same U two codes differed by a quarter in one of our tests. Real carriers in such a crystal may hop as small polarons, which are left out.", "The remaining notes are on the crystal's structure and ground state.", "In our tests on five chlorides and bromides, the gap in r²SCAN with a U was up to 1.5 eV too narrow.", "With spin–orbit coupling a gap in r²SCAN+U+rVV10 is usually too narrow, so it needn't be nearer the real one than the gap without.", "r²SCAN+U+rVV10 can choose the wrong magnetic order, or give one to a crystal that really has none."], "caution": "Some of these results are doubtful; see the notes after them.", "values": {"electron_mass_mₑ": 2.7, "electron_masses_by_direction_mₑ": {"in the ab plane": 2.1, "along c": 5.9}, "electron_density_of_states_mass_mₑ": 6.0, "effective_density_of_conduction_states_at_300_K_per_cm3": 3.7e+20, "conduction_bottom_at": "M", "distance_to_the_next_conduction_band_of_its_spin_eV": 0.19, "hole_mass_mₑ": 4.5, "hole_masses_by_direction_mₑ": {"in the ab plane": 3.2, "along c": 22}, "hole_density_of_states_mass_mₑ": 6.7, "effective_density_of_valence_states_at_300_K_per_cm3": 4.4e+20, "valence_top_at": "K", "distance_to_the_next_valence_band_of_its_spin_eV": 0.3}, "structure": {"cell": {"a": 8, "c": 9.314}, "sites": [["K", "1a", 0, 0, 0], ["K", "2d", "1/3", "2/3", 0.433], ["Tl", "1b", 0, 0, 0.5], ["Mn", "2d", "1/3", "2/3", 0.8407], ["Br", "2d", "1/3", "2/3", 0.1011], ["Br", "6i", 0.1714, 0.8286, 0.7175]], "relaxed_in": "r²SCAN+U+rVV10 (U = 1.7 eV on Mn)", "starting_structure": "a calculated one from the Alexandria database"}, "ground_state": {"method": "r²SCAN+U+rVV10", "program": "dft", "energy_above_hull_meV_per_atom": 126, "magnetic_order": "antiferromagnetic"}, "notes_on_the_results": {"on_the_method": {"known_error": "We have no test on magnets or on bands as narrow as its holes', whose masses depend strongly on the functional and the U, and whose real carriers often hop as small polarons."}}, "run_times": {"this_property": ["r²SCAN+U+rVV10 single point with band energies, 5 runs (14 atoms, 100 k-points, spin-polarised): from 20 s (bands at 9 k-points) to 2.5 min (bands at 320 k-points) on 16 vCPUs (Intel Xeon), summing to 7.0 min.", "BoltzTraP2, band interpolation and Boltzmann transport (14 atoms, 16 bands, 125 irreducible k-points): 5 s on 4 vCPUs (AMD EPYC).", "Together these used 1.9 vCPU-hours."]}}